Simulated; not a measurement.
{"formula": "MgSc2NbN4", "space_group": "P2/m", "property": "orbital make-up of the electronic states", "method": {"name": "r²SCAN, with Löwdin's projections of the states", "program": "our DFT code", "known_error": "In our tests on 61 crystals, our DFT code and VASP agreed within 0.05 eV on a centre and 1 point on a share nine times in ten, but another choice of orbitals often changes a share by 10 to 60% of itself, and typically moves a centre by 0.1 eV, or by 0.3 for an early metal's d and 0.7 for a metal's p."}, "notes": ["Our DFT code projects the states on free atoms' orbitals, made orthogonal by Löwdin's method, and our own script averages over energy, so counts and shares are approximate.", "A shell's centre is the mean energy of the middle 80% of its filled states, over all its element's atoms, and its marks are the means around their 10% and 90% points. Its count includes its share of the bonds, so a formally empty shell has one too.", "What a shell has below the lowest energy that is counted, as in the 2s bands of N, O and F, is left out, so its count can be short.", "Energies are from the Fermi level, and states are counted down to −12 eV. A shell may have gaps between its marks, so its centre is a mean and needn't be a level. Weight in a distant band can pull a mark far out, and the centre too.", "Densities of states are of both spins, and are converged to about 5%, except beside narrow peaks and in dips. Those at the Fermi level are averaged over about 0.1 eV, so beside a steep edge they take in its tail.", "The rest of the states lies in shells that aren't named, such as most elements' outer s, or in no orbital, as between the atoms. Most metals' empty p shells aren't projected on, so their neighbours' counts and shares take in part of that weight.", "The d shell of Sc is wide enough to take in part of the neighbours' states, so its weight in the filled states and at the Fermi level can be too high."], "structure": {"cell": {"a": 5.404, "b": 3.128, "c": 5.416, "beta": 108.98}, "sites": [["Mg", "1a", 0, 0, 0], ["Sc", "1e", 0.5, 0.5, 0], ["Sc", "1g", 0.5, 0, 0.5], ["Nb", "1f", 0, 0.5, 0.5], ["N", "2m", 0.2449, 0, 0.7445], ["N", "2n", 0.2433, 0.5, 0.2604]], "relaxed_in": "r²SCAN", "starting_structure": "a calculated one from the Alexandria database"}, "values": {"filled_shells": {"Sc 3d": {"electrons_per_atom": 1.5, "centre_eV": -3.99, "lower_mark_eV": -5.9, "upper_mark_eV": -1.6}, "Nb 4d": {"electrons_per_atom": 3.1, "centre_eV": -4.61, "lower_mark_eV": -6.4, "upper_mark_eV": -1.0}, "N 2p": {"electrons_per_atom": 4.3, "centre_eV": -4.13, "lower_mark_eV": -6.0, "upper_mark_eV": -2.5}}, "states_at_the_fermi_level_per_eV_per_atom": 0.16, "mean_states_per_eV_per_atom_in_ranges_from_the_fermi_level": {"−1.5 to 0 eV": 0.081, "−0.3 to 0 eV": 0.15, "0 to 0.3 eV": 0.18, "0 to 1.5 eV": 0.27}, "shares_at_the_fermi_level_percent": {"Nb 4d": 46, "Sc 3d": 28, "N 2p": 23, "the rest": 4}, "states_at_the_fermi_level_per_eV_per_atom_of_its_element": {"Sc 3d": 0.17, "Nb 4d": 0.57, "N 2p": 0.071}}, "ground_state": {"method": "r²SCAN", "program": "our DFT code", "energy_above_hull_meV_per_atom": 32, "magnetic_order": "none"}, "notes_on_the_results": {"notes": ["Within 1.5 eV of the Fermi level the density of states, per eV and atom and averaged over about 0.1 eV, is highest (0.38) at the upper end of that range. Within 1.5 eV of the Fermi level it is lowest (0.027) at −1.40 eV."]}, "run_times": {"this_property": ["Our DFT code, r²SCAN single point with density of states (8 atoms, 539 k-points, 3,549-point k-mesh for the density of states): 18 s on 16 vCPUs (AMD EPYC)."]}}